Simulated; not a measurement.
{"formula": "CuF2", "space_group": "P2_1/c", "property": "effective masses", "method": {"name": "r²SCAN without spin–orbit coupling or phonons, as the bare bands' conductivity masses, averaged over each edge's carriers at 300 K", "program": "The DFT code and BoltzTraP2 26.3.1"}, "notes": ["A carrier's mass is the harmonic mean over directions.", "The distance to the next band is the least at one k-point, among the states within 0.1 eV of the edge.", "The moments are held in their order, which a real crystal may have lost at 300 K. Another order, even of nearly the same energy, can halve or double a heavy mass.", "The remaining notes are on the crystal's structure and ground state.", "r²SCAN can choose the wrong magnetic order, or give one to a crystal that really has none."], "caution": "Some of these results are doubtful; see the notes after them.", "structure": {"cell": {"a": 3.331, "b": 4.528, "c": 5.303, "beta": 120.59}, "sites": [["Cu", "2a", 0, 0, 0], ["F", "4e", 0.2484, 0.1995, 0.7906]], "relaxed_in": "r²SCAN", "starting_structure": "a calculated one from the Open Quantum Materials Database"}, "values": {"electron_mass_mₑ": 5.4, "electron_masses_by_direction_mₑ": {"along c": 2.4, "along b": 12, "normal to the bc plane": 17}, "electron_density_of_states_mass_mₑ": 10, "effective_density_of_conduction_states_at_300_K_per_cm3": 8.4e+20, "distance_to_the_next_conduction_band_of_its_spin_eV": 0.0, "hole_mass_mₑ": 4.6, "hole_masses_by_direction_mₑ": {"at 6° from the normal to the bc plane": 2.9, "at 6° from c": 6.2, "along b": 7.0}, "hole_density_of_states_mass_mₑ": 4.5, "effective_density_of_valence_states_at_300_K_per_cm3": 2.4e+20, "distance_to_the_next_valence_band_of_its_spin_eV": 0.15}, "ground_state": {"method": "r²SCAN", "program": "dft", "energy_above_hull_meV_per_atom": 0, "magnetic_order": "antiferromagnetic"}, "notes_on_the_results": {"notes": ["The gap of these bands, 1.37 eV, is well under HSE06's, 4.70, but HSE06 can overstate the gaps of such compounds, so either may be the nearer.", "The magnetic cell is twice as large as the crystal's primitive cell. That folds the bands, so the next band can be the same one, brought from another wavevector.", "The remaining notes are on the crystal's structure and ground state.", "The crystal's relaxation began in space group Pnnm with 6 atoms in the primitive cell, and didn't keep that symmetry.", "Only estimates put some other structures of this formula higher, so one may still be lower. They rest partly on a stored DFT result in the DFT code's r²SCAN, and partly on a structure that a learned potential relaxed, and DFT didn't.", "Without a U, the gap in r²SCAN of a compound with moments on an open d shell can be several times too narrow."], "on_the_method": {"known_error": "We have no test on magnets or on bands as narrow as its electrons' and holes', whose masses depend strongly on the functional, and whose real carriers often hop as small polarons."}}, "run_times": {"this_property": ["r²SCAN single point with band energies, 5 runs (12 atoms, 672 k-points, spin-polarised): from 14 s (bands at 116 k-points) to 30 s (bands at 320 k-points) on 16 vCPUs (AMD EPYC), summing to 1.9 min.", "BoltzTraP2, band interpolation and Boltzmann transport (12 atoms, 10 bands, 466 irreducible k-points): 14 s on 4 vCPUs (AMD EPYC).", "Together these used 31 vCPU-minutes."]}}